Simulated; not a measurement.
{"formula": "TeO2", "space_group": "P4_12_12", "property": "relaxed structure and ground state", "method": {"name": "revPBE+D3", "program": "dft", "in_general": "The crystal is relaxed with density functional theory in a plane-wave PAW code, using revPBE+D3, with spin. That is revPBE, a GGA functional, with the D3(BJ) correction for dispersion forces. DFT starts from a learned potential's guess (PET-MAD or PET-OMat) where that lies near the starting structure, and from the starting structure too where the guess goes far. A few collinear magnetic orders are tried wherever a moment survives, and the relaxation keeps the starting symmetry unless such an order lowers it. All this is at 0 K, for perfectly ordered crystals, without zero-point energy, spin–orbit coupling or a Hubbard U."}, "values": {"volume_Å3_per_atom": 14.72, "density_g_per_cm3": 6.0, "formation_energy_eV_per_atom": -0.964, "band_gap_eV": 2.93, "least_direct_gap_eV": 3.03, "magnetic_order": "none"}, "structure": {"cell": {"a": 4.838, "c": 7.546}, "sites": [["Te", "4a", 0.0201, 0.0201, 0], ["O", "8b", 0.139, 0.2519, 0.1921]], "relaxed_in": "revPBE+D3", "starting_structure": "a measured one from the Crystallography Open Database", "before_relaxation": {"space_group": "P4_12_12", "cell": {"a": 4.808, "c": 7.612}, "sites": [["Te", "4a", 0.0268, 0.0268, 0], ["O", "8b", 0.1386, 0.2576, 0.1862]]}}, "measured": ["Measured at an unlisted temperature: a = 4.808 Å and c = 7.612 Å (Journal of Physics C 21, 4611, 1988; COD 1530871). The relaxed volume is 0.4% larger. In the measured cell, the relaxed fractional coordinates put every atom within 0.06 Å of its measured place."], "notes_on_the_results": {"notes": ["Relaxed TeO₂: space group P4_12_12, 12 atoms in the primitive cell, 14.72 Å³ per atom, 6.00 g/cm³", "Neighbours: Te has 4 O (2 at 1.92 and 2 at 2.14 Å). O has 2 Te at 1.92 and 2.14 Å (138° apart).", "Formation energy: −0.964 eV per atom, from trigonal Te (space group P3_121) and O₂ molecules.", "Magnetism: no moments survive from a start with parallel spins.", "Band gap (revPBE+D3): 2.93 eV, indirect, from a point near k = (0.36, 0.02, 0.17) to a point near k = (0.26, 0.26, 0). The least direct gap is 3.03 eV, at a point near k = (0.27, 0.25, 0). Here k is in the reciprocal axes of the conventional cell."]}, "run_times": {"this_calculation": ["revPBE+D3 single point, 2 runs (12 atoms): 5 s (216 k-points) and 9 s (75 k-points, spin-polarised) on 4 vCPUs (AMD EPYC).", "revPBE+D3 relaxation (12 atoms, 75 k-points, 7 steps): 31 s on 4 vCPUs (Intel Xeon).", "revPBE+D3 single point with band energies, 3 runs (12 atoms, 75 k-points): from 7 s (bands at 13 k-points) to 12 s (bands at 27 k-points) on 4 vCPUs, summing to 31 s.", "s-dftd3, D3 dispersion energies at several volumes (12 atoms): 1 s on 4 vCPUs (Intel Xeon).", "Together these used 5.1 vCPU-minutes."]}}